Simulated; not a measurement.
{"formula": "WIr2Zn2", "space_group": "Cmmm", "property": "Mössbauer parameters", "of": {"nucleus": "193Ir"}, "method": {"name": "r²SCAN", "program": "dft", "known_error": "These runs use's own PAW data, which differ from the ground state's."}, "notes": ["Spin–orbit coupling is left out, which can move the gradients at and beside W and Ir. In our tests it moved some heavy elements' by next to nothing, and Bi's in Bi₂Se₃ by over half.", "The line was fitted to shifts from −2.26 to +0.26 mm/s, so one outside that range may be further off."], "structure": {"cell": {"a": 2.802, "b": 18.719, "c": 2.836}, "sites": [["W", "2a", 0, 0, 0], ["Ir", "4j", 0, 0.4028, 0.5], ["Zn", "4i", 0, 0.1903, 0]], "relaxed_in": "r²SCAN", "starting_structure": "a calculated one from the Alexandria database"}, "values": {"sites": {"Ir": {"isomer_shift_mm_per_s": 0.34, "quadrupole_splitting_mm_per_s": 2.02, "Vzz_1e21_V_per_m2": 12.9, "asymmetry": 0.3, "Vzz_axis": "along b"}}}, "ground_state": {"method": "r²SCAN", "program": "dft", "energy_above_hull_meV_per_atom": 61, "magnetic_order": "none"}, "notes_on_the_results": {"notes": ["The parameters are for atoms at rest. Velocities are for the γ ray of 73 keV. The splitting has the sign of eQVzz, for the ground level's tabulated quadrupole moment Q of +751 mb (Stone, IAEA, INDC(NDS)-0833, 2021).", "By Löwdin's projections in the DFT code, Ir's d orbitals hold 8.14 electrons, and dxy + dx²−y² − (dxz + dyz)/2 − dz² is −0.05, with z along the axis of Vzz. These counts move charge from anions to cations, so they compare only between sites with like neighbours, and to about 0.03 electron. A positive imbalance makes Vzz more positive, but uneven p orbitals, which aren't counted, often outweigh it.", "The isomer shift is against Ir metal, from the density at the nucleus by a straight line that is fitted to the measured shifts of 7 sites. So few sites make the known error itself unsure, and five of them are complex ions, which we calculated in salts of our own choice."]}, "run_times": {"this_property": ["r²SCAN single point with electric field gradients (5 atoms, 5,400 k-points): 83 s on 4 vCPUs (Intel Xeon).", "r²SCAN single point with electric field gradients on a coarser k-mesh as a check (5 atoms, 2,750 k-points): 74 s on 4 vCPUs (Intel Xeon).", "r²SCAN single point (5 atoms, 1,440 k-points): 26 s on 4 vCPUs (AMD EPYC).", "Together these used 12 vCPU-minutes."]}}